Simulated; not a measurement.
{"formula": "Co2NiSi2", "space_group": "P4/mbm", "property": "plasma frequency and Fermi velocity", "method": {"name": "r²SCAN", "program": "The DFT code and BoltzTraP2 26.3.1", "known_error": "In our tests on 28 metals, its plasma frequencies missed the measured ones by 13% in the median and were mostly too high, most of all in the magnets Fe and FeSn, at 1.7 and 2.6 times the measured."}, "notes": ["BoltzTraP2 interpolated the bands from 936 irreducible k-points. The sums over the Fermi surface are at 300 K, without spin–orbit coupling. The plasma frequency is Drude's, unscreened. All electrons are taken to have one mean free path λ, which isn't calculated. Correlations that make electrons heavier are left out.", "These are the figures of the magnetic order that is given, and can change much with that order.", "The remaining notes are on the crystal's structure and ground state.", "r²SCAN puts the magnetic metals Cr, Fe and Co too low in energy beside many of their compounds, so one that has been made can seem unstable, most of all where that element is among its competing phases."], "caution": "The crystal's structure or ground state is in some doubt; see the notes after the results.", "values": {"plasma_frequency_eV": 3.31, "rms_fermi_velocity_1e5_m_per_s": 2.93, "resistivity_times_mean_free_path_1e-16_ohm_m2": 14.0, "lowest_plasma_frequency_eV": 2.74, "highest_plasma_frequency_eV": 4.23, "resistivity_times_mean_free_path_along_best_axis_1e-16_ohm_m2": 8.79, "resistivity_times_mean_free_path_along_worst_axis_1e-16_ohm_m2": 19.8}, "structure": {"cell": {"a": 6.46, "c": 2.583}, "sites": [["Co", "4g", 0.1445, 0.6445, 0], ["Ni", "2b", 0, 0, 0.5], ["Si", "4h", 0.3479, 0.8479, 0.5]], "relaxed_in": "r²SCAN", "starting_structure": "a calculated one from the Alexandria database"}, "ground_state": {"method": "r²SCAN", "program": "dft", "energy_above_hull_meV_per_atom": 108, "magnetic_order": "antiferromagnetic", "kind_of_order_is_decided_in_this_method": false}, "notes_on_the_results": {"notes": ["The plasma frequency is 2.74 eV in the ab plane and 4.23 along c, with a root mean square of 3.31. On their own k-mesh, these sums have 0.53 states per eV and atom at the Fermi level.", "The resistivity times λ is 19.8 × 10⁻¹⁶ Ω m² in the ab plane and 8.79 along c, with a harmonic mean of 14.0.", "The remaining notes are on the crystal's structure and ground state.", "The magnetic order is undecided, since the lowest states are too close to rank with confidence. DFT often gives a metal weak moments that the real one lacks, so this one's may not be real."]}, "run_times": {"this_property": ["r²SCAN single point with band energies, 9 runs (20 atoms, 396 k-points, spin-polarised): from 19 s (bands at 55 k-points) to 99 s (bands at 133 k-points) on 16 vCPUs, summing to 8.6 min.", "BoltzTraP2, band interpolation and Boltzmann transport, 4 runs (20 atoms): from 5 s (28 bands, 55 irreducible k-points) to 9 s (30 bands, 936 irreducible k-points) on 4 vCPUs (Intel Xeon), summing to 27 s.", "Together these used 2.3 vCPU-hours."]}}